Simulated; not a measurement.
{"formula": "Ti4CuN2", "space_group": "Cmcm", "property": "relaxed structure and formation energy", "method": {"name": "r²SCAN", "program": "dft", "known_error": "On compounds other than oxides and halides in our tests, it missed measured formation enthalpies by 0.06 eV per atom and volumes by 1.6% on average. Its competing phases and elements may have used any of our builds. Put on one zero, their energies agreed within 0.13 meV per atom in nine of ten, but about one magnetic run in fifty ended in another state."}, "notes": ["A learned potential took the relaxation's first steps, and DFT finished it. No distortion of lower symmetry was looked for, except any that an order of spins or orbitals brings, so the crystal may be unstable against one.", "The hull is built from a list of measured and predicted phases of these elements, in the same method. Most of those were relaxed by a learned potential and then loosely by DFT, which in a few left the potential's cell as it was.", "In our tests the cohesive energies of 22 transition metals missed by 0.4 eV per atom on average, and a compound carries its elements' errors in proportion.", "The states at the Fermi level are averaged over about 0.1 eV.", "A label such as Ti1 counts that element's sites, in the structure's order.", "The formation energy is relative to ω-Ti (lower in r²SCAN than its usual form), fcc Cu and N₂ molecules.", "Our list of phases has no other structure of this formula, so none was compared."], "structure": {"cell": {"a": 3.05, "b": 10.241, "c": 10.756}, "sites": [["Ti", "4a", 0, 0, 0], ["Ti", "4c", 0, 0.4213, 0.25], ["Ti", "8f", 0, 0.2602, 0.606], ["Cu", "4c", 0, 0.1137, 0.25], ["N", "8f", 0, 0.3663, 0.0606]], "relaxed_in": "r²SCAN", "before_relaxation": {"source": "a calculated one from the Alexandria database", "space_group": "Cmcm", "cell": {"a": 3.067, "b": 10.292, "c": 10.821}, "sites": [["Ti", "4a", 0, 0, 0], ["Ti", "4c", 0, 0.4206, 0.25], ["Ti", "8f", 0, 0.2595, 0.6052], ["Cu", "4c", 0, 0.1138, 0.25], ["N", "8f", 0, 0.3666, 0.0606]]}}, "values": {"formation_energy_eV_per_atom": -1.253, "energy_above_hull_meV_per_atom": 0, "cohesive_energy_eV_per_atom": 5.85, "band_gap_eV": 0.0, "states_at_fermi_level_per_eV_per_atom": 0.49, "unenhanced_sommerfeld_coefficient_mJ_per_K2_per_mol_of_atoms": 1.15, "density_g_per_cm3": 5.6, "volume_Å3_per_atom": 12.0, "magnetic_order": "none", "dimensions_of_bonding": 3, "is_polar": false, "nearest_neighbours_Å": {"Ti–N": 2.06, "Ti–Cu": 2.49}, "neighbours": {"Ti1": "4 N at 2.15 Å, 12 Ti at 2.90 to 3.19 Å and 2 Cu at 2.93 Å", "Ti2": "2 N at 2.11 Å (149° apart), 3 Cu (2 at 2.49 and 1 at 3.15 Å) and 10 Ti (4 at 2.86, 2 at 3.05 and 4 at 3.19 Å)", "Ti3": "3 N (2 at 2.06 and 1 at 2.10 Å), 2 Cu at 2.53 Å and 10 Ti at 2.75 to 3.11 Å", "Cu": "9 Ti (6 at 2.49 to 2.53 and 3 at 2.93 to 3.15 Å) and 2 Cu at 3.05 Å", "N": "6 Ti at 2.06 to 2.15 Å [NTi₆ octahedron, angles 83 to 97°]"}, "lowest_mixture_of_other_formulas": [{"formula": "Ti2N", "space_group": "P4_2/mnm", "share_of_atoms": 0.723, "formation_energy_eV_per_atom": -1.458, "structure_is_from": "the Materials Project"}, {"formula": "TiCu4", "space_group": "Pnma", "share_of_atoms": 0.179, "formation_energy_eV_per_atom": -0.091, "structure_is_from": "the Materials Project"}, {"formula": "Ti6N5", "space_group": "C2/m", "share_of_atoms": 0.098, "formation_energy_eV_per_atom": -1.854, "structure_is_from": "Alexandria"}], "energy_above_that_mixture_meV_per_atom": 0}, "notes_on_the_results": {"notes": ["Through its 4 N, Ti1 shares edges with 4 Ti, and corners with 12 Ti (Ti–N–Ti 94 to 176°). Through its 2 N, Ti2 shares corners with 10 Ti (Ti–N–Ti 86 to 164°). Through its 3 N, Ti3 shares edges with 3 Ti, and corners with 9 Ti (Ti–N–Ti 86 to 176°). That count leaves out Cu.", "The relaxed crystal is itself among the listed phases, one from Alexandria.", "No lower state came from starting with parallel spins."]}, "run_times": {"relaxation_and_ground_state": ["The learned potential PET-MAD, first guess at the structure, which DFT may not use (14 atoms): 10 s on 4 vCPUs (AMD EPYC).", "r²SCAN single point, 4 runs (14 atoms): from 15 s (192 k-points, light settings) to 28 s (192 k-points, spin-polarised, light settings) on 4 vCPUs (AMD EPYC), summing to 87 s.", "r²SCAN single point (14 atoms, 576 k-points): 12 s on 16 vCPUs (AMD EPYC).", "r²SCAN relaxation (14 atoms, 240 k-points, 6 steps): 11 s on 16 vCPUs (AMD EPYC).", "r²SCAN single point with band energies (14 atoms, 324 k-points, bands at 240 k-points): 19 s on 16 vCPUs (AMD EPYC).", "Together these used 18 vCPU-minutes."]}}